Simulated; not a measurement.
{"formula": "CsYCdI6", "space_group": "P312", "property": "Bader charges", "method": {"name": "r²SCAN+rVV10, with Bader's analysis of the density", "program": "our DFT code", "known_error": "In our tests on over 100 crystals, our DFT code's and VASP's mean charges of an element differed by 0.01 e in the median, and by about 0.3 e at most, in perchlorates, where our DFT code's match a calculation with all the electrons."}, "notes": ["A Bader charge is not an oxidation state: in a salt it's usually smaller, and in an alloy it also counts how the atoms share the space.", "Our own script averages the atoms' charges, and gives any maximum of the density on a bond between two like atoms of a non-metal or metalloid to those atoms.", "The values leave out spin–orbit coupling.", "The remaining notes are on the crystal's structure and ground state.", "The gap of a halide in r²SCAN+rVV10 is typically 25 to 35% too narrow, by our tests.", "With spin–orbit coupling a gap in r²SCAN+rVV10 is usually too narrow, so it needn't be nearer the real one than the gap without."], "values": {"mean_charges_e": {"Cs": 0.85, "Y": 1.99, "Cd": 0.93, "I": -0.63}, "mean_basin_volumes_Å3": {"Cs": 40.9, "Y": 15.9, "Cd": 18.7, "I": 52.8}}, "structure": {"cell": {"a": 7.696, "c": 8.527}, "sites": [["Cs", "1a", 0, 0, 0], ["Y", "1d", "1/3", "2/3", 0.5], ["Cd", "1f", "2/3", "1/3", 0.5], ["I", "6l", 0.3668, 0.0033, 0.705]], "relaxed_in": "r²SCAN+rVV10", "starting_structure": "a calculated one from the Alexandria database"}, "ground_state": {"method": "r²SCAN+rVV10", "program": "our DFT code", "energy_above_hull_meV_per_atom": 55, "magnetic_order": "none"}, "notes_on_the_results": {"notes": ["The basins leave out 10% of the cell, where the density is under 0.001 electrons per bohr³."]}, "run_times": {"this_property": ["Our DFT code, r²SCAN+rVV10 single point with Bader charges (9 atoms, 5×5×5 k-mesh): 46 s on 4 vCPUs (Intel Xeon)."]}}